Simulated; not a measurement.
{"formula": "TbPtSb", "space_group": "F-43m", "property": "dielectric response", "method": {"name": "r²SCAN perturbation theory, at 0 K", "program": "our DFT code", "known_error": "In our tests against measurements, in r²SCAN, electronic permittivities over 5, in transition metals' compounds, were typically 16% too high (12 crystals), and static ones under 20 in those compounds were 13% off (10, mostly measured at room temperature), but no tested crystal had 4f in the core without being an oxide."}, "notes": ["In our tests on crystals that have gaps under 1.5 eV and no Pb or Bi, the electronic permittivity was up to 40% off.", "The indices and the reflectance, at normal incidence, hold well below the gap and above the vibrations, and the polarisability is by Clausius and Mossotti's relation.", "The listed frequencies are harmonic, at Γ and transverse, with each degenerate set given once. Stability away from Γ wasn't calculated.", "The static permittivity is for a cell that keeps its shape, so it leaves out any part from a piezoelectric strain.", "The remaining notes are on the crystal's structure and ground state.", "Tb is calculated as trivalent, with its 4f electrons held in the core, so their moment and levels are left out. Its PAW file is pslibrary's, regenerated with an added f projector that was set by agreement with VASP.", "The ground state's band edges weren't searched for again with spin–orbit coupling, so its gap with that may be too wide. The ground state's two gaps alone don't show whether spin–orbit coupling has inverted the bands.", "With spin–orbit coupling a gap in r²SCAN is usually too narrow, unless the bands are inverted, so it needn't be nearer the real one than the gap without.", "The ground state's values with spin–orbit coupling are our DFT code's without it, plus the changes that VASP finds in r²SCAN, since our DFT code can't add it with our PAW files that hold 4f electrons in the core."], "caution": "Some of these results are doubtful; see the notes after them.", "values": {"static_permittivity": 19.3, "electronic_permittivity": 17.9, "ionic_permittivity": 1.41, "refractive_index": 4.23, "principal_refractive_indices": [4.227, 4.227, 4.227], "birefringence": 0.0, "reflectance_below_the_gap": 0.381, "electronic_polarisability_Å3_per_formula_unit": 14.5, "static_permittivity_tensor": [[19.3, 0, 0], [0, 19.3, 0], [0, 0, 19.3]], "electronic_permittivity_tensor": [[17.9, 0, 0], [0, 17.9, 0], [0, 0, 17.9]], "born_charges_e": [{"site": "Tb", "mean": 1.72}, {"site": "Pt", "mean": -1.87}, {"site": "Sb", "mean": 0.16}], "infrared_active_frequencies_cm-1": [123, 153], "permittivity_that_each_adds": [0.94, 0.47], "other_optical_frequencies_cm-1": [], "highest_polar_longitudinal_frequency_cm-1": 155}, "structure": {"cell": {"a": 6.59}, "sites": [["Tb", "4a", 0, 0, 0], ["Pt", "4c", 0.25, 0.25, 0.25], ["Sb", "4b", 0.5, 0.5, 0.5]], "relaxed_in": "r²SCAN", "starting_structure": "a calculated one from the Materials Project"}, "ground_state": {"method": "r²SCAN", "program": "our DFT code", "energy_above_hull_meV_per_atom": 0, "magnetic_order_without_4f_moments": "none"}, "repeats": [{"of": "the dielectric response", "report": ["The electronic permittivity wasn't repeated. In r²SCAN the least direct gap is only 0.47 eV, and under 1 eV VASP's response needs more k-points than we give it time for. The repeat of the ions' part gave nothing.", "The Born charges weren't repeated either, so only the lowest and highest transverse frequencies count as repeated.", "VASP calculated the vibrations at Γ from displacements in r²SCAN, for the crystal as our DFT code relaxed it.", "Optical vibrations at Γ in cm⁻¹, each with the element that has the largest share of its kinetic energy: 123 (×3, 54% Pt), 153 (×3, 59% Tb). In a polar crystal these are the transverse frequencies.", "The f projector that our DFT code uses for Tb was set by agreement with VASP, so the two codes aren't wholly independent here."], "run_times": {"this_calculation": ["Our DFT code, r²SCAN DFPT Γ-point phonons with their ground state (3 atoms, 8×8×8 k-mesh): 63 s on 4 vCPUs (AMD EPYC)."]}}], "notes_on_the_results": {"notes": ["The k-mesh may be coarse for the vibrations. It wasn't refined further, since a small error in their forces would change the static permittivity by under 4%.", "The least direct gap is only 0.47 eV in r²SCAN, whose gaps are usually too narrow, so the electronic permittivity and the figures that grow with it may be too large. In our tests r²SCAN's ε∞ was 7% above measurement in GaAs, but 29% in Cu₂O, whose band edge has d states.", "Of the 1.41 that the ions add to the mean permittivity, 0.94 comes from the vibration at 123 cm⁻¹ (kinetic energy 54% Pt and 39% Sb) and 0.47 from that at 153 cm⁻¹ (59% Tb and 36% Sb). The polar vibrations' mean frequency, weighted by what each adds and taken over inverse squares, is 131 cm⁻¹.", "The lowest optical vibration's kinetic energy is 54% Pt and 39% Sb, and the highest one's 59% Tb and 36% Sb.", "Spin–orbit coupling more than halves the gap in r²SCAN, so these values, which leave it out, may be far off.", "The remaining notes are on the crystal's structure and ground state.", "Without spin–orbit coupling, a narrow gap in r²SCAN of a compound of Sb, Te, Hg or Tl can be too wide as well as too narrow."]}, "run_times": {"this_property": ["Our DFT code, r²SCAN DFPT Γ-point phonons, permittivity and Born charges with their ground state (3 atoms, 8×8×8 k-mesh, 10×10×10 non-uniform k-mesh for the field's response in a reduced basis): 2.0 min on 4 vCPUs (AMD EPYC)."]}}